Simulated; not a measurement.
{"formula": "Ti2SnO6", "space_group": "P-31m", "property": "doping limits", "method": {"name": "r²SCAN supercells of the charged native defects, at one k-point, corrected for their size, and set against HSE06's band edges", "program": "VASP 6.6.1, with our DFT code for the band edges and the permittivity, and pydefect 0.10.1 for the correction", "known_error": "Where two crystals' limits differed by 0.75 eV or more, the one with the lower value had reached the higher measured carrier density in 26 of 26 p-type pairs, mostly against three oxides, and 36 of 47 n-type ones, and in wide gaps the limits can be too hopeful by 0.7 eV or more."}, "notes": ["The limits are from vacancies of Ti, Sn and O; interstitial Ti, Sn and O; the antisites O on Ti, O on Sn, Ti on O, Sn on O and Sn on Ti. Net charges are in brackets, with any spin. With its electrons paired, each is taken at its usual charges, or, if it has none, at growing charges of both signs, up to one that is too great for it, and beyond 4 only as far as its ions' full charges lead. Unpaired electrons are tried where one of those states has a level for them. A listed state needn't be the defect's stable one anywhere in the gap, and at a high charge may include carriers that the host traps beside it. The supercell has 72 atoms, and its images lie 10.0 Å apart. There, at one mean-value k-point, away from Γ, VASP relaxed 68 defect structures with PBEsol, and then, with r²SCAN, each defect's best at each charge that it held. A relaxation stops, often at its first step in the second functional, once it is predicted to gain under 4 meV more in the first or 8 meV in the second, and that gain is counted. One that runs out of steps may have up to 50 meV left. The size correction (after Kumagai and Oba) uses a static permittivity of 18 to 58 by axis.", "A limit is the Fermi level at which the first of these native defects costs nothing, and says nothing of whether a dopant dissolves or is shallow.", "The remaining notes are on the crystal's structure and ground state.", "The gap in r²SCAN is typically 20 to 30% too narrow, by our tests."], "caution": "Some of these results are doubtful; see the notes after them.", "structure": {"cell": {"a": 5.012, "c": 4.449}, "sites": [["Ti", "2c", "1/3", "2/3", 0], ["Sn", "1b", 0, 0, 0.5], ["O", "6k", 0.3435, 0, 0.2356]], "relaxed_in": "r²SCAN", "starting_structure": "a calculated one from the Alexandria database"}, "values": {"host_band_gap_eV": 3.47, "p_type_limit_above_valence_band_eV": 1.71, "n_type_limit_below_conduction_band_eV": -0.24, "growth_for_these_limits": "the best for each doping", "are_only_lower_bounds": true}, "ground_state": {"method": "r²SCAN", "program": "our DFT code", "energy_above_hull_meV_per_atom": 45, "magnetic_order": "none"}, "notes_on_the_results": {"notes": ["Aligned by the mean electrostatic potential, HSE06's valence-band top lies 0.69 eV below r²SCAN's, and its conduction-band bottom 0.39 eV above r²SCAN's, whose gap is 2.39 eV with the supercell's settings. These values leave out spin–orbit coupling, which hardly changes the ground state's gap. HSE06 can make a gap this wide too narrow, and both limits too hopeful. In our tests the limits were up to 0.7 eV too hopeful in main-group oxides and nitrides, and the gaps fell shortest in salts, while those of titanates and a tantalate were about right. The chemical potentials are bounded by the crystal's competing phases, calculated in our DFT code with r²SCAN at 0 K, and by O₂ at 1000 K and 1 bar, with free energies from CODATA and the NIST-JANAF tables. Any lower form of its own formula is ignored. These energies put the crystal 45 meV per atom above its competing phases of other formulas, so it is taken as level with them, which narrows the chemical potentials' range or fixes them.", "p-type limit: 1.71 eV, counted from the valence-band top into the gap. With the Fermi level there, interstitial Ti (4+) costs nothing. This is with chemical potentials, counted from the elements at 0 K, of −7.78 eV for Ti, −3.41 eV for Sn and −1.10 eV for O, in equilibrium with O₂ gas at 1000 K and 1 bar, solid SnO₂ from the Materials Project and solid TiO₂ from the Materials Project.", "In that growth, with the Fermi level at the valence-band top, the formation energies, in the order in which the donors would pin it, are −6.83 eV for interstitial Ti (4+), −5.80 eV for interstitial Sn (4+), −8.07 eV for Ti on O (6+), −7.71 eV for Sn on O (6+), −5.38 eV for Ti on O (5+, spin 1/2), −2.11 eV for the O vacancy (2+), −4.80 eV for Sn on O (5+, spin 1/2), −3.13 eV for Sn on O (4+), −3.09 eV for Ti on O (4+), −0.32 eV for Ti on O (3+, spin 1/2), −0.06 eV for Sn on O (3+, spin 1/2), 0.72 eV for the O vacancy (+, spin 1/2), 2.88 eV for Ti on O (2+), 3.13 eV for Sn on O (2+) and 4.91 eV for interstitial Sn (2+). Interstitial Ti (4+) has 6 O at 1.94 Å.", "n-type limit: −0.24 eV, counted from the conduction-band bottom into the gap, and so inside the band. Only with the Fermi level there would the Sn vacancy (4−) cost nothing. In a gap this wide, the error in that edge leaves it open whether n-type doping is hindered. This is with chemical potentials, counted from the elements at 0 K, of −4.37 eV for Ti, 0.00 eV for Sn and −2.80 eV for O, in equilibrium with elemental Sn, solid SnO₂ from the Materials Project and solid TiO₂ from the Materials Project.", "In that growth, with the Fermi level at the conduction-band bottom, the formation energies, in the order in which the acceptors would pin it, are 0.95 eV for the Sn vacancy (4−), 2.06 eV for the Ti vacancy (4−), 5.37 eV for O on Sn (4−), 8.43 eV for O on Sn (6−), 4.99 eV for the Ti vacancy (3−, spin 1/2), 7.23 eV for O on Ti (4−), 3.82 eV for interstitial O (2−), 7.29 eV for O on Sn (3−, spin 1/2), 7.84 eV for O on Ti (3−, spin 1/2), 8.38 eV for O on Sn (2−, spin 1), 9.24 eV for O on Ti (2−), 5.25 eV for interstitial O (−, spin 1/2) and 11.18 eV for O on Ti (−, spin 1/2). Where a defect costs more at a greater charge, by these energies it never takes that charge with the Fermi level in the gap. Around the Sn vacancy (4−), its 6 nearest O (at first 2.09 Å away) move about 0.15 Å outwards.", "O on Ti (2+), O on Ti (+), O on Sn (2+), O on Sn (+) and O on Sn (−) are left out, since each doesn't hold that charge here, and takes electrons from the valence band or from distant atoms. Interstitial Sn (3+), O on Ti (6−), O on Ti (5−), O on Sn (5−), Ti on O (2−), Ti on O (−), Sn on O (2−), Sn on O (−), Sn on Ti (2−) and Sn on Ti (−) are left out, since each doesn't hold that charge here, and gives electrons to the conduction band or to distant atoms. Whether a defect holds a charge was tested only in PBEsol or r²SCAN, so a state that is left out might be held with the Fermi level between r²SCAN's band edge and HSE06's. The n-type limit lies beyond r²SCAN's own band edge, so such a state could pin the Fermi level sooner. Ti on Sn wasn't calculated, being neutral at the ions' usual charges. But such an added ion may take another charge, so a limit may be too hopeful. A hole or an electron in a wide orbital that is made of a band's own states is taken to move with that band's edge from r²SCAN to HSE06. The formation energies above include that change, which is 0.78 eV for interstitial Sn (2+) and 0.69 eV for the Ti vacancy (3−, spin 1/2).", "A separate study of interstitial Ti found a state at a charge of +4 that isn't counted here. In the same growth it would put the p-type limit at 1.91 eV, so the one that is given may be too hopeful."]}, "run_times": {"this_property": ["Our DFT code, r²SCAN single point (9 atoms, 5×5×5 k-mesh): 5 s on 4 vCPUs (Intel Xeon 6975P-C).", "Our DFT code, HSE06 single point with band energies (9 atoms, 5×5×5 k-mesh, bands at 5 k-points): 22 s on 16 vCPUs (AMD EPYC).", "Our DFT code, r²SCAN single point with band energies (9 atoms, 252 k-points, bands at 4 k-points): 5 s on 4 vCPUs (Intel Xeon 6975P-C).", "Our DFT code, r²SCAN DFPT Γ-point phonons, permittivity and Born charges with their ground state (9 atoms, 150 k-points, further k-points of its own for the field's response): 42 s on 4 vCPUs (Intel Xeon 6975P-C).", "pydefect, finite-size charge corrections, 98 runs: 2 to 6 s each on 4 vCPUs (Intel Xeon), summing to 4.5 min.", "Its runs, timed or not, include those on the perfect crystal, and any on an element, but not those behind its hull of competing phases."]}}